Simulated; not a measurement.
{"formula": "Ba4UTi3O12", "space_group": "I4/mmm", "property": "electric field gradients and quadrupole couplings", "method": {"name": "r²SCAN+U (U = 1 eV on uranium and 1.4 eV on Ti)", "program": "dft", "known_error": "In our tests on 74 crystals, none a known magnet or with a U, 83 quadrupole couplings lay typically 10% from the measured ones, but small ones can be far off, and in four salts with nearly degenerate d orbitals Fe's Mössbauer splittings were mostly 1.6 to 3 times too large."}, "notes": ["The gradients are for atoms at rest. Vzz is the tensor's principal value of largest size. A coupling is the size of eQVzz/h, for the isotope's tabulated quadrupole moment Q (Stone, IAEA, INDC(NDS)-0833, 2021). A site's number counts its element's sites in the structure's order.", "Spin–orbit coupling is left out, which can move the gradients at and beside U. In our tests it moved some heavy elements' by next to nothing, and Bi's in Bi₂Se₃ by over half.", "The gradients are those of the magnetic state, whose order, uneven filling of the orbitals or slight distortion can give a site a gradient or an asymmetry that the structure's symmetry forbids. Where it makes a site's atoms differ, the largest is given. An NQR line leaves out the hyperfine field of that order, which would split it.", "The remaining notes are on the crystal's structure and ground state.", "The ground state's moments on uranium are the spins alone, without the orbital moments that spin–orbit coupling brings. The real moments on uranium, and their order, may be quite different, or they may vanish.", "In our tests on oxides, the gap in r²SCAN with a U missed measured ones by 0.5 eV on average, and was about as often too wide as too narrow.", "r²SCAN+U can choose the wrong magnetic order, or give one to a crystal that really has none.", "With a U, an order of the d orbitals can distort a crystal far more than it really does."], "caution": "The crystal's structure or ground state is in some doubt; see the notes after the results.", "structure": {"cell": {"a": 8.251, "c": 8.175}, "sites": [["Ba", "8f", 0.25, 0.25, 0.25], ["U", "2a", 0, 0, 0], ["Ti", "2b", 0, 0, 0.5], ["Ti", "4c", 0, 0.5, 0], ["O", "4d", 0, 0.5, 0.25], ["O", "4e", 0, 0, 0.2598], ["O", "8i", 0.2572, 0, 0], ["O", "8j", 0.2389, 0.5, 0]], "relaxed_in": "r²SCAN+U (U = 1 eV on uranium and 1.4 eV on Ti)", "starting_structure": "a calculated one from the Alexandria database"}, "values": {"sites": {"Ba": {"Vzz_1e21_V_per_m2": 6.79, "asymmetry": 0.13, "isotope": "137Ba", "quadrupole_coupling_size_MHz": 38.8, "highest_NQR_line_MHz": 19.4}, "U": {"Vzz_1e21_V_per_m2": null}, "Ti1": {"Vzz_1e21_V_per_m2": 1.43, "asymmetry": 0.0, "Vzz_axis": "along c (towards a neighbouring O)", "isotope": "49Ti", "quadrupole_coupling_size_MHz": 8.53, "highest_NQR_line_MHz": 1.83}, "Ti2": {"Vzz_1e21_V_per_m2": -4.17, "asymmetry": 0.43, "Vzz_axis": "at right angles to c (towards a neighbouring O)", "isotope": "49Ti", "quadrupole_coupling_size_MHz": 24.9, "highest_NQR_line_MHz": 5.24}, "O1": {"Vzz_1e21_V_per_m2": 3.39, "asymmetry": 0.0, "isotope": "17O", "quadrupole_coupling_size_MHz": 2.1, "highest_NQR_line_MHz": 0.63}, "O2": {"Vzz_1e21_V_per_m2": 0.17, "asymmetry": 0.0, "isotope": "17O", "quadrupole_coupling_size_MHz": 0.105, "highest_NQR_line_MHz": 0.032}, "O3": {"Vzz_1e21_V_per_m2": 1.23, "asymmetry": 0.47, "isotope": "17O", "quadrupole_coupling_size_MHz": 0.761, "highest_NQR_line_MHz": 0.219}, "O4": {"Vzz_1e21_V_per_m2": 2.3, "asymmetry": 0.08, "isotope": "17O", "quadrupole_coupling_size_MHz": 1.43, "highest_NQR_line_MHz": 0.427}}}, "ground_state": {"method": "r²SCAN+U", "program": "dft", "energy_above_hull_meV_per_atom": 30, "magnetic_order": "antiferromagnetic"}, "notes_on_the_results": {"notes": ["In 10²¹ V/m², Vzz comes out as −0.51 (asymmetry 0.00) at U. That isn't given as a value, since the f shell may be partly filled, and this calculation can't be relied on for which of its orbitals are filled.", "The remaining notes are on the crystal's structure and ground state.", "The crystal's relaxation began in space group Im-3m with 20 atoms in the primitive cell, and didn't keep that symmetry.", "The electrons with a U may settle in several states, and this is the lowest that a search found in this cell."]}, "run_times": {"this_property": ["r²SCAN+U single point with electric field gradients (40 atoms, 96 k-points, spin-polarised): 48 s on 16 vCPUs (Intel Xeon)."]}}